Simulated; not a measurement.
{"series": "Fluorite oxides with 1 C on anion sites and 1 anion vacancy, in a cell of 32 formula units, stress-free", "what_changes": "the host", "about": "These values are gathered from the members' own records, and the series may have further members that aren't given here. A pair of members is compared in the methods that have both. The methods disagree on it if two put it in opposite orders, each by more than any stated margin, and it's otherwise too close to tell if one is within that margin. Signs are counted likewise. A percentage is null where the mean size is within the margin. Agreement between methods doesn't show that they're right.", "quantities": [{"quantity": "the monoclinic (P2₁/c) phase's energy over the polar phase's, in meV per formula unit", "methods_and_checks": ["DFT, from structures that the learned potential PET-MAD proposed. Each semilocal functional has its own relaxations, and any other method is a single point on those of r²SCAN+rVV10. The nearest checks against measurements follow, for r²SCAN+rVV10. The tetragonal phase's energy over the monoclinic's at 0 K, against the heats of that change in hot HfO2 and ZrO2: 28% too high on 2 values (mark 30%); the change is 98% off. This missed our marks. Whether the dopants with which one lab found a high remanent polarisation (Y, La, Sr, Ba, Nd, Sm and Er) favour polar over monoclinic HfO2, at 6.25%, more than those with a low one (Al, Ga, In, Mg, Co and Ni): 42 of 42 pairs go the right way. This met our marks. The order within either group wasn't tested. Which way HfO2's phases move with more Y, Sr, Ba, Mg or Ce, against experiment: 5 of 6 go the right way. This met our marks. The wrong one is Mg's."], "members": [{"member": "Hf0.5Zr0.5O2", "r²SCAN+rVV10": -49.1, "r²SCAN": -66.2, "PBEsol": -66.5, "LDA": -53.9, "HSE06": -77.1}, {"member": "HfO2", "r²SCAN+rVV10": -56.6, "r²SCAN": -74.2, "PBEsol": -72.3, "LDA": -61.2, "HSE06": -81.9}, {"member": "ZrO2", "r²SCAN+rVV10": -43.6, "r²SCAN": -60.0, "PBEsol": -61.7, "LDA": -47.9, "HSE06": -73.0}], "agreement": {"margin": 2.0, "all methods": {"on_each_member's_sign": {"agree": 3, "disagree": 0}, "on_each_pair's_order": {"agree": 3, "disagree": 0}}, "r²SCAN against r²SCAN+rVV10": {"on_each_member's_sign": {"agree": 3, "disagree": 0}, "on_each_pair's_order": {"agree": 3, "disagree": 0}, "mean_difference": -17.0, "mean_absolute_difference_as_percent_of_the_mean_size": 34.2, "mean_absolute_difference_in_changes_between_members_as_percent_of_their_mean_size": 9.2}, "PBEsol against r²SCAN+rVV10": {"on_each_member's_sign": {"agree": 3, "disagree": 0}, "on_each_pair's_order": {"agree": 3, "disagree": 0}, "mean_difference": -17.1, "mean_absolute_difference_as_percent_of_the_mean_size": 34.3, "mean_absolute_difference_in_changes_between_members_as_percent_of_their_mean_size": 18.5}, "LDA against r²SCAN+rVV10": {"on_each_member's_sign": {"agree": 3, "disagree": 0}, "on_each_pair's_order": {"agree": 3, "disagree": 0}, "mean_difference": -4.57, "mean_absolute_difference_as_percent_of_the_mean_size": 9.2, "mean_absolute_difference_in_changes_between_members_as_percent_of_their_mean_size": 3.8}, "HSE06 against r²SCAN+rVV10": {"on_each_member's_sign": {"agree": 3, "disagree": 0}, "on_each_pair's_order": {"agree": 3, "disagree": 0}, "mean_difference": -27.6, "mean_absolute_difference_as_percent_of_the_mean_size": 55.4, "mean_absolute_difference_in_changes_between_members_as_percent_of_their_mean_size": 31.5}}}, {"quantity": "the tetragonal (P4₂/nmc) phase's energy over the polar phase's, in meV per formula unit", "methods_and_checks": ["DFT, from structures that the learned potential PET-MAD proposed. Each semilocal functional has its own relaxations, and any other method is a single point on those of r²SCAN+rVV10. The nearest checks against measurements follow, for r²SCAN+rVV10. The tetragonal phase's energy over the monoclinic's at 0 K, against the heats of that change in hot HfO2 and ZrO2: 28% too high on 2 values (mark 30%); the change is 98% off. This missed our marks. Whether the dopants with which one lab found a high remanent polarisation (Y, La, Sr, Ba, Nd, Sm and Er) favour polar over monoclinic HfO2, at 6.25%, more than those with a low one (Al, Ga, In, Mg, Co and Ni): 42 of 42 pairs go the right way. This met our marks. The order within either group wasn't tested. Which way HfO2's phases move with more Y, Sr, Ba, Mg or Ce, against experiment: 5 of 6 go the right way. This met our marks. The wrong one is Mg's."], "members": [{"member": "Hf0.5Zr0.5O2", "r²SCAN+rVV10": 26.0, "r²SCAN": 28.9, "PBEsol": 23.6, "LDA": 12.2, "HSE06": 27.9}, {"member": "HfO2", "note": "Its own record lists a doubt. The cell that is listed as tetragonal is so only on average. It has distorted with the cell's own period, and only 39% of the Hf and Zr that could have eight bonds keep them. An undistorted tetragonal phase would lie higher.", "r²SCAN+rVV10": 41.0, "r²SCAN": 40.5, "PBEsol": 35.9, "LDA": 33.3, "HSE06": 37.6}, {"member": "ZrO2", "r²SCAN+rVV10": 2.4, "r²SCAN": 7.8, "PBEsol": 2.3, "LDA": -14.8, "HSE06": 9.4}], "agreement": {"margin": 2.0, "all methods": {"on_each_member's_sign": {"agree": 2, "disagree": 1}, "on_each_pair's_order": {"agree": 3, "disagree": 0}}, "r²SCAN against r²SCAN+rVV10": {"on_each_member's_sign": {"agree": 3, "disagree": 0}, "on_each_pair's_order": {"agree": 3, "disagree": 0}, "mean_difference": 2.6, "mean_absolute_difference_as_percent_of_the_mean_size": 12.7, "mean_absolute_difference_in_changes_between_members_as_percent_of_their_mean_size": 15.3}, "PBEsol against r²SCAN+rVV10": {"on_each_member's_sign": {"agree": 3, "disagree": 0}, "on_each_pair's_order": {"agree": 3, "disagree": 0}, "mean_difference": -2.53, "mean_absolute_difference_as_percent_of_the_mean_size": 11.0, "mean_absolute_difference_in_changes_between_members_as_percent_of_their_mean_size": 13.0}, "LDA against r²SCAN+rVV10": {"on_each_member's_sign": {"agree": 2, "disagree": 1}, "on_each_pair's_order": {"agree": 3, "disagree": 0}, "mean_difference": -12.9, "mean_absolute_difference_as_percent_of_the_mean_size": 55.8, "mean_absolute_difference_in_changes_between_members_as_percent_of_their_mean_size": 24.6}, "HSE06 against r²SCAN+rVV10": {"on_each_member's_sign": {"agree": 3, "disagree": 0}, "on_each_pair's_order": {"agree": 3, "disagree": 0}, "mean_difference": 1.83, "mean_absolute_difference_as_percent_of_the_mean_size": 17.7, "mean_absolute_difference_in_changes_between_members_as_percent_of_their_mean_size": 26.9}}}, {"quantity": "the polar phase's gap, in eV", "methods_and_checks": ["DFT, from structures that the learned potential PET-MAD proposed. Each semilocal functional has its own relaxations, and any other method is a single point on those of r²SCAN+rVV10. The gap counts a defect's level. The nearest checks against measurements follow. The HSE06 gap, against a film of Hf0.5Zr0.5O2: 6% too high on 1 value (mark 10%). This met our marks."], "members": [{"member": "Hf0.5Zr0.5O2", "r²SCAN+rVV10": 2.89, "r²SCAN": 2.94, "PBEsol": 2.55, "LDA": 2.51, "HSE06": 3.7}, {"member": "HfO2", "r²SCAN+rVV10": 3.01, "r²SCAN": 3.08, "PBEsol": 2.65, "LDA": 2.59, "HSE06": 3.82}, {"member": "ZrO2", "r²SCAN+rVV10": 2.85, "r²SCAN": 2.89, "PBEsol": 2.51, "LDA": 2.47, "HSE06": 3.65}], "agreement": {"margin": 0.03, "all methods": {"on_each_member's_sign": {"agree": 3, "disagree": 0}, "on_each_pair's_order": {"agree": 3, "disagree": 0}}, "r²SCAN against r²SCAN+rVV10": {"on_each_member's_sign": {"agree": 3, "disagree": 0}, "on_each_pair's_order": {"agree": 3, "disagree": 0}, "mean_difference": 0.0533, "mean_absolute_difference_as_percent_of_the_mean_size": 1.8, "mean_absolute_difference_in_changes_between_members_as_percent_of_their_mean_size": 18.8}, "PBEsol against r²SCAN+rVV10": {"on_each_member's_sign": {"agree": 3, "disagree": 0}, "on_each_pair's_order": {"agree": 3, "disagree": 0}, "mean_difference": -0.347, "mean_absolute_difference_as_percent_of_the_mean_size": 11.9, "mean_absolute_difference_in_changes_between_members_as_percent_of_their_mean_size": 12.5}, "LDA against r²SCAN+rVV10": {"on_each_member's_sign": {"agree": 3, "disagree": 0}, "on_each_pair's_order": {"agree": 3, "disagree": 0}, "mean_difference": -0.393, "mean_absolute_difference_as_percent_of_the_mean_size": 13.5, "mean_absolute_difference_in_changes_between_members_as_percent_of_their_mean_size": 25.0}, "HSE06 against r²SCAN+rVV10": {"on_each_member's_sign": {"agree": 3, "disagree": 0}, "on_each_pair's_order": {"agree": 3, "disagree": 0}, "mean_difference": 0.807, "mean_absolute_difference_as_percent_of_the_mean_size": 27.7, "mean_absolute_difference_in_changes_between_members_as_percent_of_their_mean_size": 6.3}}}, {"quantity": "the barrier to uniform reversal by the tetragonal structure, in meV per formula unit", "methods_and_checks": ["DFT, from structures that the learned potential PET-MAD proposed. Each semilocal functional has its own relaxations, and any other method is a single point on those of r²SCAN+rVV10. A barrier is its top over the starting state, so it leaves out the larger climb from any lower structure on the way. Barriers have no measured values. The nearest checks against measurements follow, for r²SCAN+rVV10. The steepest slope of a uniform reversal's energy against its polarisation, on the route where it's least, against the coercive fields along c of (111) HfO2 films with Ce, Y or Zr: 7.7 times as large on 5 values (mark 50%). This missed our marks. Films switch by nuclei and moving walls."], "members": [{"member": "Hf0.5Zr0.5O2", "r²SCAN+rVV10": 34.8, "r²SCAN": 34.9, "PBEsol": 32.9, "LDA": 28.7, "HSE06": 33.6}, {"member": "HfO2", "r²SCAN+rVV10": 50.2, "r²SCAN": 51.7, "PBEsol": 47.3, "LDA": 43.5, "HSE06": 47.4}, {"member": "ZrO2", "r²SCAN+rVV10": 17.1, "r²SCAN": 17.7, "PBEsol": 17.4, "LDA": 13.4, "HSE06": 18.0}], "agreement": {"margin": 2.0, "all methods": {"on_each_member's_sign": {"agree": 3, "disagree": 0}, "on_each_pair's_order": {"agree": 3, "disagree": 0}}, "r²SCAN against r²SCAN+rVV10": {"on_each_member's_sign": {"agree": 3, "disagree": 0}, "on_each_pair's_order": {"agree": 3, "disagree": 0}, "mean_difference": 0.733, "mean_absolute_difference_as_percent_of_the_mean_size": 2.2, "mean_absolute_difference_in_changes_between_members_as_percent_of_their_mean_size": 4.2}, "PBEsol against r²SCAN+rVV10": {"on_each_member's_sign": {"agree": 3, "disagree": 0}, "on_each_pair's_order": {"agree": 3, "disagree": 0}, "mean_difference": -1.5, "mean_absolute_difference_as_percent_of_the_mean_size": 5.0, "mean_absolute_difference_in_changes_between_members_as_percent_of_their_mean_size": 9.7}, "LDA against r²SCAN+rVV10": {"on_each_member's_sign": {"agree": 3, "disagree": 0}, "on_each_pair's_order": {"agree": 3, "disagree": 0}, "mean_difference": -5.5, "mean_absolute_difference_as_percent_of_the_mean_size": 16.2, "mean_absolute_difference_in_changes_between_members_as_percent_of_their_mean_size": 9.1}, "HSE06 against r²SCAN+rVV10": {"on_each_member's_sign": {"agree": 3, "disagree": 0}, "on_each_pair's_order": {"agree": 3, "disagree": 0}, "mean_difference": -1.03, "mean_absolute_difference_as_percent_of_the_mean_size": 4.8, "mean_absolute_difference_in_changes_between_members_as_percent_of_their_mean_size": 11.2}}}, {"quantity": "the barrier to uniform reversal across the cation planes, in meV per formula unit", "methods_and_checks": ["DFT, from structures that the learned potential PET-MAD proposed. Each semilocal functional has its own relaxations, and any other method is a single point on those of r²SCAN+rVV10. A barrier is its top over the starting state, so it leaves out the larger climb from any lower structure on the way. Barriers have no measured values. The nearest checks against measurements follow, for r²SCAN+rVV10. The steepest slope of a uniform reversal's energy against its polarisation, on the route where it's least, against the coercive fields along c of (111) HfO2 films with Ce, Y or Zr: 7.7 times as large on 5 values (mark 50%). This missed our marks. Films switch by nuclei and moving walls."], "members": [{"member": "Hf0.5Zr0.5O2", "r²SCAN+rVV10": 173.5, "r²SCAN": 184.8, "PBEsol": 172.9, "LDA": 171.7, "HSE06": 202.4}, {"member": "HfO2", "r²SCAN+rVV10": 189.6, "r²SCAN": 201.2, "PBEsol": 188.3, "LDA": 186.4, "HSE06": 218.9}, {"member": "ZrO2", "r²SCAN+rVV10": 156.0, "r²SCAN": 167.2, "PBEsol": 157.7, "LDA": 156.2, "HSE06": 187.7}], "agreement": {"margin": 2.0, "all methods": {"on_each_member's_sign": {"agree": 3, "disagree": 0}, "on_each_pair's_order": {"agree": 3, "disagree": 0}}, "r²SCAN against r²SCAN+rVV10": {"on_each_member's_sign": {"agree": 3, "disagree": 0}, "on_each_pair's_order": {"agree": 3, "disagree": 0}, "mean_difference": 11.4, "mean_absolute_difference_as_percent_of_the_mean_size": 6.6, "mean_absolute_difference_in_changes_between_members_as_percent_of_their_mean_size": 1.2}, "PBEsol against r²SCAN+rVV10": {"on_each_member's_sign": {"agree": 3, "disagree": 0}, "on_each_pair's_order": {"agree": 3, "disagree": 0}, "mean_difference": -0.0667, "mean_absolute_difference_as_percent_of_the_mean_size": 0.7, "mean_absolute_difference_in_changes_between_members_as_percent_of_their_mean_size": 8.9}, "LDA against r²SCAN+rVV10": {"on_each_member's_sign": {"agree": 3, "disagree": 0}, "on_each_pair's_order": {"agree": 3, "disagree": 0}, "mean_difference": -1.6, "mean_absolute_difference_as_percent_of_the_mean_size": 1.0, "mean_absolute_difference_in_changes_between_members_as_percent_of_their_mean_size": 10.1}, "HSE06 against r²SCAN+rVV10": {"on_each_member's_sign": {"agree": 3, "disagree": 0}, "on_each_pair's_order": {"agree": 3, "disagree": 0}, "mean_difference": 30.0, "mean_absolute_difference_as_percent_of_the_mean_size": 17.3, "mean_absolute_difference_in_changes_between_members_as_percent_of_their_mean_size": 8.3}}}, {"quantity": "the barrier on the lowest free path found, in meV per formula unit", "methods_and_checks": ["DFT, from structures that the learned potential PET-MAD proposed. Each semilocal functional has its own relaxations, and any other method is a single point on those of r²SCAN+rVV10. A barrier is its top over the starting state, so it leaves out the larger climb from any lower structure on the way. On a free path the rows of atoms needn't reverse in step, so its barrier depends on the cell's size. The main method is r²SCAN+rVV10. The other methods have only the saddle that is highest in the main one. Barriers have no measured values. The nearest checks against measurements follow, for r²SCAN+rVV10. The steepest slope of a uniform reversal's energy against its polarisation, on the route where it's least, against the coercive fields along c of (111) HfO2 films with Ce, Y or Zr: 7.7 times as large on 5 values (mark 50%). This missed our marks. Films switch by nuclei and moving walls."], "members": [{"member": "Hf0.5Zr0.5O2", "r²SCAN+rVV10": 30.7, "r²SCAN": 30.9, "PBEsol": 28.4, "LDA": 26.6, "HSE06": 29.1}, {"member": "HfO2", "note": "Its own record lists a doubt. In r²SCAN no saddle was found near the free path's top, so it has no value there.", "r²SCAN+rVV10": 47.5, "PBEsol": 43.5, "LDA": 41.3, "HSE06": 44.7}, {"member": "ZrO2", "note": "Its rows are in step at its top.", "r²SCAN+rVV10": 15.5, "r²SCAN": 16.5, "PBEsol": 15.4, "LDA": 9.8, "HSE06": 16.9}], "agreement": {"margin": 2.0, "all methods": {"on_each_member's_sign": {"agree": 3, "disagree": 0}, "on_each_pair's_order": {"agree": 3, "disagree": 0}}, "PBEsol against r²SCAN+rVV10": {"on_each_member's_sign": {"agree": 3, "disagree": 0}, "on_each_pair's_order": {"agree": 3, "disagree": 0}, "mean_difference": -2.13, "mean_absolute_difference_as_percent_of_the_mean_size": 6.8, "mean_absolute_difference_in_changes_between_members_as_percent_of_their_mean_size": 12.2}, "LDA against r²SCAN+rVV10": {"on_each_member's_sign": {"agree": 3, "disagree": 0}, "on_each_pair's_order": {"agree": 3, "disagree": 0}, "mean_difference": -5.33, "mean_absolute_difference_as_percent_of_the_mean_size": 17.1, "mean_absolute_difference_in_changes_between_members_as_percent_of_their_mean_size": 6.6}, "HSE06 against r²SCAN+rVV10": {"on_each_member's_sign": {"agree": 3, "disagree": 0}, "on_each_pair's_order": {"agree": 3, "disagree": 0}, "mean_difference": -1.0, "mean_absolute_difference_as_percent_of_the_mean_size": 6.2, "mean_absolute_difference_in_changes_between_members_as_percent_of_their_mean_size": 13.1}, "r²SCAN against r²SCAN+rVV10": {"on_each_member's_sign": {"agree": 2, "disagree": 0}, "on_each_pair's_order": {"agree": 1, "disagree": 0}, "mean_difference": 0.6, "mean_absolute_difference_as_percent_of_the_mean_size": 2.6, "mean_absolute_difference_in_changes_between_members_as_percent_of_their_mean_size": 5.3}}}, {"quantity": "the polarisation that reverses by the tetragonal structure, in μC/cm²", "methods_and_checks": ["DFT, from structures that the learned potential PET-MAD proposed. Each semilocal functional has its own relaxations, and any other method is a single point on those of r²SCAN+rVV10. The nearest checks against measurements follow, for r²SCAN+rVV10. The polarisation by the tetragonal route, against spontaneous ones inferred from Y-doped HfO2 films: 12% off on 3 values (mark 20%). This met our marks. That polarisation, against √3 times the remanent one of (111) HfO2 films with Ce, Y or Zr: 2.1 times as large on 5 values (mark 20%); the changes are 46% off; 2 of 2 go the right way. This missed our marks. A remanent value counts only the part of a film that is polar and switches."], "members": [{"member": "Hf0.5Zr0.5O2", "r²SCAN+rVV10": 47.0, "r²SCAN": 45.3, "PBEsol": 47.6, "LDA": 49.4}, {"member": "HfO2", "r²SCAN+rVV10": 47.9, "r²SCAN": 46.2, "PBEsol": 48.3, "LDA": 50.5}, {"member": "ZrO2", "r²SCAN+rVV10": 46.1, "r²SCAN": 44.5, "PBEsol": 47.0, "LDA": 48.4}], "agreement": {"margin": 0.3, "all methods": {"on_each_member's_sign": {"agree": 3, "disagree": 0}, "on_each_pair's_order": {"agree": 3, "disagree": 0}}, "r²SCAN against r²SCAN+rVV10": {"on_each_member's_sign": {"agree": 3, "disagree": 0}, "on_each_pair's_order": {"agree": 3, "disagree": 0}, "mean_difference": -1.67, "mean_absolute_difference_as_percent_of_the_mean_size": 3.5, "mean_absolute_difference_in_changes_between_members_as_percent_of_their_mean_size": 5.6}, "PBEsol against r²SCAN+rVV10": {"on_each_member's_sign": {"agree": 3, "disagree": 0}, "on_each_pair's_order": {"agree": 3, "disagree": 0}, "mean_difference": 0.633, "mean_absolute_difference_as_percent_of_the_mean_size": 1.3, "mean_absolute_difference_in_changes_between_members_as_percent_of_their_mean_size": 27.8}, "LDA against r²SCAN+rVV10": {"on_each_member's_sign": {"agree": 3, "disagree": 0}, "on_each_pair's_order": {"agree": 3, "disagree": 0}, "mean_difference": 2.43, "mean_absolute_difference_as_percent_of_the_mean_size": 5.2, "mean_absolute_difference_in_changes_between_members_as_percent_of_their_mean_size": 16.7}}}, {"quantity": "the polarisation that reverses across the cation planes, in μC/cm²", "methods_and_checks": ["DFT, from structures that the learned potential PET-MAD proposed. Each semilocal functional has its own relaxations, and any other method is a single point on those of r²SCAN+rVV10. The nearest checks against measurements follow, for r²SCAN+rVV10. The polarisation by the tetragonal route, against spontaneous ones inferred from Y-doped HfO2 films: 12% off on 3 values (mark 20%). This met our marks. That polarisation, against √3 times the remanent one of (111) HfO2 films with Ce, Y or Zr: 2.1 times as large on 5 values (mark 20%); the changes are 46% off; 2 of 2 go the right way. This missed our marks. A remanent value counts only the part of a film that is polar and switches."], "members": [{"member": "Hf0.5Zr0.5O2", "r²SCAN+rVV10": 74.0, "r²SCAN": 75.0, "PBEsol": 73.7, "LDA": 74.0}, {"member": "HfO2", "r²SCAN+rVV10": 74.1, "r²SCAN": 75.1, "PBEsol": 73.8, "LDA": 73.7}, {"member": "ZrO2", "r²SCAN+rVV10": 74.0, "r²SCAN": 75.0, "PBEsol": 73.7, "LDA": 74.2}], "agreement": {"margin": 0.3, "all methods": {"on_each_member's_sign": {"agree": 3, "disagree": 0}, "on_each_pair's_order": {"agree": 0, "disagree": 0, "too_close_to_tell": 3}}, "r²SCAN against r²SCAN+rVV10": {"on_each_member's_sign": {"agree": 3, "disagree": 0}, "on_each_pair's_order": {"agree": 0, "disagree": 0, "too_close_to_tell": 3}, "mean_difference": 1.0, "mean_absolute_difference_as_percent_of_the_mean_size": 1.4, "mean_absolute_difference_in_changes_between_members_as_percent_of_their_mean_size": null}, "PBEsol against r²SCAN+rVV10": {"on_each_member's_sign": {"agree": 3, "disagree": 0}, "on_each_pair's_order": {"agree": 0, "disagree": 0, "too_close_to_tell": 3}, "mean_difference": -0.3, "mean_absolute_difference_as_percent_of_the_mean_size": 0.4, "mean_absolute_difference_in_changes_between_members_as_percent_of_their_mean_size": null}, "LDA against r²SCAN+rVV10": {"on_each_member's_sign": {"agree": 3, "disagree": 0}, "on_each_pair's_order": {"agree": 0, "disagree": 0, "too_close_to_tell": 3}, "mean_difference": -0.0667, "mean_absolute_difference_as_percent_of_the_mean_size": 0.3, "mean_absolute_difference_in_changes_between_members_as_percent_of_their_mean_size": null}}}]}